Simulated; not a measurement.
{"series": "Capture at the levels of In_Ga–S_O in β-Ga₂O₃", "what_changes": "the charge", "about": "These values are gathered from the members' own records, and the series may have further members that aren't given here. A pair of members is compared in the methods that have both. The methods disagree on it if two put it in opposite orders, each by more than any stated margin, and it's otherwise too close to tell if one is within that margin. Signs are counted likewise. A percentage is null where the mean size is within the margin. Agreement between methods doesn't show that they're right.", "quantities": [{"quantity": "the level above the valence band, in eV", "methods_and_checks": ["DFT, in supercells of 120 to 224 sites, with the screened hybrid HSE06, r²SCAN with 1/ε∞ of exact exchange (DD-r²SCAN), the middle-range hybrid HISS and plain r²SCAN. Each has its own band edges and its own curves, along the line between the two charges' minima. A small v is a vacancy. HSE06's levels passed their lab check, missing 55 measured ones, mostly in Si, Ge and GaN, by 0.13 eV on average (10% of the gap), while HISS's and r²SCAN's failed it. HSE06's differences within a host missed by 0.14 eV, nearly their own mean size, its only three in oxides were about 0.4 eV too shallow, and no gate oxide or silicon nitride was checked."], "members": [{"member": "(+3/+2)", "note": "It lies on site 1 of O's 3 kinds (3 Ga at a mean 1.91 Å in the crystal) and site 2 of Ga's 2 kinds (6 O at a mean 2.00 Å in the crystal). +3 is never the stable charge. Its own record has further notes. It's outside the gap in r²SCAN.", "HSE06": 0.46, "DD-r²SCAN": 1.1, "HISS": 0.97, "r²SCAN": -0.26}, {"member": "(+2/+1)", "note": "It lies on site 1 of O's 3 kinds (3 Ga at a mean 1.91 Å in the crystal) and site 2 of Ga's 2 kinds (6 O at a mean 2.00 Å in the crystal). +1 is never the stable charge. Its own record has further notes.", "HSE06": 2.05, "DD-r²SCAN": 2.66, "HISS": 2.78, "r²SCAN": 0.93}, {"member": "(+1/0)", "note": "It lies on site 1 of O's 3 kinds (3 Ga at a mean 1.91 Å in the crystal) and site 2 of Ga's 2 kinds (6 O at a mean 2.00 Å in the crystal). +1 is never the stable charge. Its own record has further notes.", "HSE06": 1.14, "DD-r²SCAN": 1.76, "HISS": 1.61, "r²SCAN": 0.43}], "agreement": {"margin": 0.03, "all methods": {"on_each_pair's_order": {"disagree": 0}}, "DD-r²SCAN against HSE06": {"on_each_member's_sign": {"disagree": 0}, "on_each_pair's_order": {"disagree": 0}, "mean_difference": 0.623, "mean_absolute_difference_as_percent_of_the_mean_size": 51.2, "mean_absolute_difference_in_changes_between_members_as_percent_of_their_mean_size": 1.9}, "HISS against HSE06": {"on_each_member's_sign": {"disagree": 0}, "on_each_pair's_order": {"disagree": 0}, "mean_difference": 0.57, "mean_absolute_difference_as_percent_of_the_mean_size": 46.8, "mean_absolute_difference_in_changes_between_members_as_percent_of_their_mean_size": 16.4}, "r²SCAN against HSE06": {"on_each_pair's_order": {"disagree": 0}, "mean_difference": -0.85, "mean_absolute_difference_as_percent_of_the_mean_size": 69.9, "mean_absolute_difference_in_changes_between_members_as_percent_of_their_mean_size": 25.8}}}, {"quantity": "the mean of the two charges' relaxation energies, in eV", "methods_and_checks": ["DFT, in supercells of 120 to 224 sites, with the screened hybrid HSE06, r²SCAN with 1/ε∞ of exact exchange (DD-r²SCAN), the middle-range hybrid HISS and plain r²SCAN. Each has its own band edges and its own curves, along the line between the two charges' minima. A small v is a vacancy. These missed their lab check: 20 in HSE06, mostly in GaN, were too large by 0.17 eV on average (53% of their mean), as an offset and not a factor, though changes within a host were good to 28%."], "members": [{"member": "(+3/+2)", "note": "It lies on site 1 of O's 3 kinds (3 Ga at a mean 1.91 Å in the crystal) and site 2 of Ga's 2 kinds (6 O at a mean 2.00 Å in the crystal). +3 is never the stable charge. Its own record has further notes. r²SCAN's rests on an extended curve.", "HSE06": 1.1, "DD-r²SCAN": 1.19, "HISS": 1.25, "r²SCAN": 0.92}, {"member": "(+2/+1)", "note": "It lies on site 1 of O's 3 kinds (3 Ga at a mean 1.91 Å in the crystal) and site 2 of Ga's 2 kinds (6 O at a mean 2.00 Å in the crystal). +1 is never the stable charge. Its own record has further notes. HSE06's, HISS's and r²SCAN's rest on an extended curve.", "HSE06": 2.47, "DD-r²SCAN": 2.67, "HISS": 2.87, "r²SCAN": 2.11}, {"member": "(+1/0)", "note": "It lies on site 1 of O's 3 kinds (3 Ga at a mean 1.91 Å in the crystal) and site 2 of Ga's 2 kinds (6 O at a mean 2.00 Å in the crystal). +1 is never the stable charge. Its own record has further notes. r²SCAN's rests on an extended curve.", "HSE06": 1.12, "DD-r²SCAN": 1.2, "HISS": 1.23, "r²SCAN": 0.88}], "agreement": {"margin": 0.03, "all methods": {"on_each_member's_sign": {"disagree": 0}, "on_each_pair's_order": {"disagree": 0}}, "DD-r²SCAN against HSE06": {"on_each_member's_sign": {"disagree": 0}, "on_each_pair's_order": {"disagree": 0}, "mean_difference": 0.123, "mean_absolute_difference_as_percent_of_the_mean_size": 7.9, "mean_absolute_difference_in_changes_between_members_as_percent_of_their_mean_size": 8.8}, "HISS against HSE06": {"on_each_member's_sign": {"disagree": 0}, "on_each_pair's_order": {"disagree": 0}, "mean_difference": 0.22, "mean_absolute_difference_as_percent_of_the_mean_size": 14.1, "mean_absolute_difference_in_changes_between_members_as_percent_of_their_mean_size": 21.2}, "r²SCAN against HSE06": {"on_each_member's_sign": {"disagree": 0}, "on_each_pair's_order": {"disagree": 0}, "mean_difference": -0.26, "mean_absolute_difference_as_percent_of_the_mean_size": 16.6, "mean_absolute_difference_in_changes_between_members_as_percent_of_their_mean_size": 13.1}}}, {"quantity": "the classical barrier to capturing an electron, in eV, where the level is in the gap and the curves give one under 2.5", "methods_and_checks": ["DFT, in supercells of 120 to 224 sites, with the screened hybrid HSE06, r²SCAN with 1/ε∞ of exact exchange (DD-r²SCAN), the middle-range hybrid HISS and plain r²SCAN. Each has its own band edges and its own curves, along the line between the two charges' minima. A small v is a vacancy. These missed their lab check: half of 16 in HSE06 were 0.12 to 2.3 eV where the measured activation energy is under 0.09, so a high one doesn't show that the real capture is slow."], "members": [{"member": "(+3/+2)", "note": "It lies on site 1 of O's 3 kinds (3 Ga at a mean 1.91 Å in the crystal) and site 2 of Ga's 2 kinds (6 O at a mean 2.00 Å in the crystal). +3 is never the stable charge. Its own record has further notes."}, {"member": "(+2/+1)", "note": "It lies on site 1 of O's 3 kinds (3 Ga at a mean 1.91 Å in the crystal) and site 2 of Ga's 2 kinds (6 O at a mean 2.00 Å in the crystal). +1 is never the stable charge. Its own record has further notes. HSE06's, DD-r²SCAN's, HISS's and r²SCAN's rest on an extended curve.", "HSE06": 0.01, "DD-r²SCAN": 0.01, "HISS": 0.0, "r²SCAN": 0.01}, {"member": "(+1/0)", "note": "It lies on site 1 of O's 3 kinds (3 Ga at a mean 1.91 Å in the crystal) and site 2 of Ga's 2 kinds (6 O at a mean 2.00 Å in the crystal). +1 is never the stable charge. Its own record has further notes."}]}, {"quantity": "the classical barrier to capturing a hole, in eV, where the level is in the gap and the curves give one under 2.5", "methods_and_checks": ["DFT, in supercells of 120 to 224 sites, with the screened hybrid HSE06, r²SCAN with 1/ε∞ of exact exchange (DD-r²SCAN), the middle-range hybrid HISS and plain r²SCAN. Each has its own band edges and its own curves, along the line between the two charges' minima. A small v is a vacancy. These missed their lab check: half of 16 in HSE06 were 0.12 to 2.3 eV where the measured activation energy is under 0.09, so a high one doesn't show that the real capture is slow."], "members": [{"member": "(+3/+2)", "note": "It lies on site 1 of O's 3 kinds (3 Ga at a mean 1.91 Å in the crystal) and site 2 of Ga's 2 kinds (6 O at a mean 2.00 Å in the crystal). +3 is never the stable charge. Its own record has further notes.", "HSE06": 0.09, "DD-r²SCAN": 0.0, "HISS": 0.01}, {"member": "(+2/+1)", "note": "It lies on site 1 of O's 3 kinds (3 Ga at a mean 1.91 Å in the crystal) and site 2 of Ga's 2 kinds (6 O at a mean 2.00 Å in the crystal). +1 is never the stable charge. Its own record has further notes.", "HSE06": 0.06, "DD-r²SCAN": 0.01, "HISS": 0.02}, {"member": "(+1/0)", "note": "It lies on site 1 of O's 3 kinds (3 Ga at a mean 1.91 Å in the crystal) and site 2 of Ga's 2 kinds (6 O at a mean 2.00 Å in the crystal). +1 is never the stable charge. Its own record has further notes. HSE06's, DD-r²SCAN's and r²SCAN's rest on an extended curve.", "HSE06": 0.01, "r²SCAN": 0.04}]}]}